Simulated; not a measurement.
{"formula": "Y2Ti4Co3N3", "space_group": "C2/c", "property": "altermagnetism and spin splitting", "method": {"name": "r²SCAN", "program": "dft", "known_error": "Its classing of a given order agreed with a second analysis for all 137 antiferromagnets in our tests, so it is as sure as the calculated order and structure."}, "notes": ["The remaining notes are on the crystal's structure and ground state.", "r²SCAN can give a metal moments that are too large, or that the real one lacks, and can choose the wrong order.", "r²SCAN puts the magnetic metals Cr, Fe and Co too low in energy beside many of their compounds, so this crystal's energy above the hull may be too high."], "structure": {"cell": {"a": 9.209, "b": 5.348, "c": 13.293, "beta": 103.7}, "sites": [["Y", "8f", 0.04, 0.0823, 0.8778], ["Ti", "8f", 0.1126, 0.4104, 0.0871], ["Ti", "8f", 0.2237, 0.4189, 0.4127], ["Co", "4e", 0, 0.4201, 0.25], ["Co", "8f", 0.2489, 0.1652, 0.2502], ["N", "4c", 0.25, 0.25, 0], ["N", "8f", 0.0874, 0.2626, 0.4998]], "relaxed_in": "r²SCAN", "starting_structure": "a calculated one from the Open Quantum Materials Database"}, "values": {"is_altermagnet": false, "largest_spin_moment_within_a_sphere_μB": 1.46, "best_other_order_less_best_altermagnet_meV_per_magnetic_atom": -23}, "ground_state": {"method": "r²SCAN", "program": "dft", "energy_above_hull_meV_per_atom": 138, "magnetic_order": "antiferromagnetic"}, "notes_on_the_results": {"notes": ["In the calculated order, spins are parallel out to 5.35 Å, and opposed in all of the Co1–Co2 pairs at 6.51 Å and in all of the Co2–Co2 pairs at 6.70 Å. An element's sites are numbered as they come in the structure. The real crystal's pattern can be another.", "It isn't an altermagnet, since an inversion takes one spin's atoms to the other's, which makes the two spins' bands the same at every k-point. Of the orders that were searched, the best altermagnet lies 23 meV per Co higher. That compares the best order of each sort on the structure and k-points of the search's rougher runs, and so leaves out what each gains by relaxing."]}}